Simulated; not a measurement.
{"formula": "CsUS3", "space_group": "P6_3/mmc", "property": "effective masses", "method": {"name": "r²SCAN+rVV10 without spin–orbit coupling or phonons, as the bare bands' conductivity masses, averaged over each edge's carriers at 300 K", "program": "The DFT code and BoltzTraP2 26.3.1"}, "notes": ["A carrier's mass is the harmonic mean over directions.", "The distance to the next band is the least at one k-point, among the states within 0.1 eV of the edge.", "The masses are averaged over magnetic domains.", "The moments are held in their order, which a real crystal may have lost at 300 K. Another order, even of nearly the same energy, can halve or double a heavy mass.", "Values are capped at 50 mₑ. A heavier mass is only rough, and the interpolation's noise can make it far too light.", "In reality an actinide's 5f bands are much changed by spin–orbit coupling and by correlation, which are left out, so the figures for any edge that is made of them are only a rough guide.", "The remaining notes are on the crystal's structure and ground state.", "A partly filled 5f shell has several states in r²SCAN, and a calculation can end in one that is up to 0.1 eV per atom above the lowest, with another gap and another ranking of the magnetic orders.", "The ground state's moments on uranium are the spins alone, without the orbital moments that spin–orbit coupling brings. The real moments on uranium, and their order, may be quite different, or they may vanish.", "r²SCAN puts the filled 5f levels of uranium too high and the empty ones too low, so the real gap may be much wider than r²SCAN's.", "With spin–orbit coupling a gap in r²SCAN+rVV10 is usually too narrow, so it needn't be nearer the real one than the gap without.", "r²SCAN+rVV10 can choose the wrong magnetic order, or give one to a crystal that really has none."], "caution": "Some of these results are doubtful; see the notes after them.", "values": {"electron_mass_mₑ": "over 50", "electron_masses_by_direction_mₑ": {"in the ab plane": "over 50", "along c": "over 50"}, "electron_density_of_states_mass_mₑ": 20, "effective_density_of_conduction_states_at_300_K_per_cm3": 2.2e+21, "distance_to_the_next_conduction_band_of_its_spin_eV": 0.3, "hole_mass_mₑ": "over 50", "hole_masses_by_direction_mₑ": {"in the ab plane": "over 50", "along c": "over 50"}, "hole_density_of_states_mass_mₑ": 19, "effective_density_of_valence_states_at_300_K_per_cm3": 2.1e+21, "distance_to_the_next_valence_band_of_its_spin_eV": 0.11}, "structure": {"cell": {"a": 7.365, "c": 6.784}, "sites": [["Cs", "2c", "1/3", "2/3", 0.25], ["U", "2a", 0, 0, 0], ["S", "6h", 0.8424, 0.6848, 0.25]], "relaxed_in": "r²SCAN+rVV10", "starting_structure": "a calculated one from the Alexandria database"}, "ground_state": {"method": "r²SCAN+rVV10", "program": "dft", "energy_above_hull_meV_per_atom": 23, "magnetic_order": "antiferromagnetic"}, "notes_on_the_results": {"notes": ["Electrons: 340 mₑ in the ab plane and 230 along c, with a harmonic mean of 290. Their density-of-states mass, with all bands and valleys, is 19.7 mₑ. At the edge's own wavevector, the next band of its spin lies 0.30 eV higher. Among the states within 0.1 eV of the edge, that vertical distance is no smaller.", "Holes: 170 mₑ in the ab plane and 180 along c, with a harmonic mean of 170. Their density-of-states mass, with all bands and valleys, is 18.9 mₑ. At the edge's own wavevector, the next band of its spin lies 0.26 eV lower. Among the states within 0.1 eV of the edge, that vertical distance falls to about 0.11 eV.", "The gap of these bands, 0.88 eV, is well under HSE06's, 1.78, so their edges may be other states than the real ones, or have other shapes.", "The magnetic cell is twice as large as the crystal's primitive cell. That folds the bands, so the next band can be the same one, brought from another wavevector."], "on_the_method": {"known_error": "We have no test on magnets or on bands as narrow as its electrons' and holes', whose masses depend strongly on the functional, and whose real carriers often hop as small polarons."}}, "run_times": {"this_property": ["r²SCAN+rVV10 single point with band energies, 6 runs (20 atoms, 108 k-points, spin-polarised): from 36 s (bands at 4 k-points) to 3.2 min (bands at 320 k-points) on 16 vCPUs, summing to 9.3 min.", "BoltzTraP2, band interpolation and Boltzmann transport (20 atoms, 16 bands, 121 irreducible k-points): 5 s on 4 vCPUs (AMD EPYC).", "Together these used 2.5 vCPU-hours."]}}